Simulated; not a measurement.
{"formula": "CsCe2CuSeS3", "space_group": "Cmcm", "property": "orbital make-up of the electronic states", "method": {"name": "r²SCAN+rVV10, with Löwdin's projections of the states", "program": "our DFT code", "known_error": "In our tests on 61 crystals, our DFT code and VASP agreed within 0.05 eV on a centre and 1 point on a share nine times in ten, but another choice of orbitals often changes a share by 10 to 60% of itself, and typically moves a centre by 0.1 eV, or by 0.3 for an early metal's d and 0.7 for a metal's p."}, "notes": ["Our DFT code projects the states on free atoms' orbitals, made orthogonal by Löwdin's method, and our own script averages over energy, so counts and shares are approximate.", "A shell's centre is the mean energy of the middle 80% of its filled states, over all its element's atoms, and its marks are the means around their 10% and 90% points. Its count includes its share of the bonds, so a formally empty shell has one too.", "Energies are from the valence-band top, and states are counted down to −12 eV, or −17 for Cs 5p, Ce 5d, Se 4p and S 3p. A shell may have gaps between its marks, so its centre is a mean and needn't be a level. Weight in a distant band can pull a mark far out, and the centre too.", "The shares of the highest filled and the lowest empty state are means over any states that are degenerate with them. Those within 0.3 eV can differ, since a flatter band nearby can outweigh that state.", "The rest of the states lies in shells that aren't named, such as most elements' outer s, or in no orbital, as between the atoms. Most metals' empty p shells aren't projected on, so their neighbours' counts and shares take in part of that weight.", "The empty d shell of Cs isn't projected on, so the other atoms' shares take in part of that weight.", "The d shell of Ce is wide enough to take in part of the neighbours' states, so its weight in the filled states can be too high.", "These states are calculated without spin–orbit coupling, which would split Ce 4f, Cs 5p and Se 4p.", "The remaining notes are on the crystal's structure and ground state.", "r²SCAN leaves the 4f electron of trivalent Ce at the Fermi level, which can make an insulator a metal. A partly filled 4f shell has several states in r²SCAN, and a calculation can end in one that is up to 0.1 eV per atom above the lowest.", "Beside the open 4f shell of trivalent Ce, Eu or Yb, the gap in r²SCAN+rVV10 usually opens at the 4f levels, and was 4 to 8 times too narrow in our tests on five oxides.", "r²SCAN+rVV10 can choose the wrong magnetic order, or give one to a crystal that really has none."], "caution": "The crystal's structure or ground state is in some doubt; see the notes after the results.", "values": {"filled_shells": {"Cs 5p": {"electrons_per_atom": 6.0, "centre_eV": -8.92, "lower_mark_eV": -9.2, "upper_mark_eV": -8.4}, "Ce 5d": {"electrons_per_atom": 1.8, "centre_eV": null, "lower_mark_eV": null, "upper_mark_eV": -2.2}, "Ce 4f": {"electrons_per_atom": 1.2, "centre_eV": -0.26, "lower_mark_eV": -2.4, "upper_mark_eV": 0.0}, "Cu 3d": {"electrons_per_atom": 9.7, "centre_eV": -2.47, "lower_mark_eV": -4.1, "upper_mark_eV": -1.3}, "Se 4p": {"electrons_per_atom": 4.7, "centre_eV": -2.97, "lower_mark_eV": -4.0, "upper_mark_eV": -2.3}, "S 3p": {"electrons_per_atom": 4.8, "centre_eV": -3.52, "lower_mark_eV": -4.9, "upper_mark_eV": -1.7}}, "shares_within_0.3_eV_of_the_valence_band_top_percent": {"Ce 4f": 98}, "shares_within_0.3_eV_of_the_conduction_band_bottom_percent": {"Ce 5d": 57, "Ce 4f": 31, "S 3p": 5, "Cu 3d": 1, "Se 4p": 1, "the rest": 7}, "shares_of_the_highest_filled_state_percent": {"Ce 4f": 99}, "shares_of_the_lowest_empty_state_percent": {"Ce 5d": 67, "Ce 4f": 14, "S 3p": 6, "Cu 3d": 2, "the rest": 11}}, "structure": {"cell": {"a": 4.181, "b": 14.632, "c": 14.129}, "sites": [["Cs", "4c", 0, 0.0999, 0.25], ["Ce", "8f", 0, 0.3609, 0.0611], ["Cu", "4c", 0, 0.8287, 0.25], ["Se", "4a", 0, 0, 0], ["S", "4c", 0, 0.4114, 0.25], ["S", "8f", 0, 0.2586, 0.6119]], "relaxed_in": "r²SCAN+rVV10", "starting_structure": "a calculated one from the Open Quantum Materials Database"}, "ground_state": {"method": "r²SCAN+rVV10", "program": "our DFT code", "energy_above_hull_meV_per_atom": 0, "magnetic_order": "antiferromagnetic", "kind_of_order_is_decided_in_this_method": false}, "notes_on_the_results": {"notes": ["Part of Ce 5d lies far down, among the s bands, which pull its lower mark down to −12.5 eV, and can pull its centre too, which comes out at −4.46 eV, so neither is given as a value.", "The highest energy at which Cs 5p holds most of the states is −8.59 eV, and the next band begins 2.90 eV above that.", "The remaining notes are on the crystal's structure and ground state.", "The magnetic order is undecided, since the lowest states are too close to rank with confidence.", "The gap depends on the order: in r²SCAN+rVV10 and on the same k-points, another state, with a net moment of 2.0 μB per formula unit, has a gap that is 0.13 eV narrower."]}, "run_times": {"this_property": ["Our DFT code, r²SCAN+rVV10 single point with density of states (16 atoms, 147 k-points, 784-point k-mesh for the density of states, spin-polarised): 8.9 min on 16 vCPUs (Intel Xeon)."]}}